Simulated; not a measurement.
{"formula": "Mo2BC", "space_group": "Cmcm", "property": "the elastic constants, and the bulk, shear and Young's moduli", "method": {"name": "small strains, starting from the crystal as relaxed in r²SCAN+D3", "program": "our DFT code", "run_in": "r²SCAN+D3", "as_run": ["Our DFT code strained the relaxed crystal, in r²SCAN+D3."], "in_general": "The cell is strained slightly along each independent direction, its atoms are relaxed, and the elastic constants are read from the stresses, in the ground state's own method and magnetic order. The moduli are Hill's means for a dense polycrystal at 0 K. They say how a perfect crystal gives at first, and nothing of when it yields or breaks. Our DFT code, VASP or ABINIT gives the forces and stresses, and our own scripts fit the constants to them. Outside our DFT code they also relax the atoms, and they correct VASP's stress for its cutoff."}, "notes": ["Our DFT code strained the relaxed crystal, in r²SCAN+D3."], "structure": {"cell": {"a": 3.087, "b": 17.345, "c": 3.054}, "sites": [["Mo", "4c", 0, 0.0718, 0.25], ["Mo", "4c", 0, 0.3155, 0.25], ["B", "4c", 0, 0.4715, 0.25], ["C", "4c", 0, 0.1916, 0.25]], "relaxed_in": "r²SCAN+D3", "starting_structure": "a calculated one from the Materials Project"}, "values": {"bulk_modulus_in_GPa": 342, "shear_modulus_in_GPa": 202, "Young's_modulus_in_GPa": 507}, "notes_on_the_results": {"notes": ["Elastic constants in GPa (atoms relaxed under strains of about 2%, x along a and y in the plane of a and b): C₁₁ = 573, C₁₂ = 216, C₁₃ = 227, C₂₂ = 600, C₂₃ = 207, C₃₃ = 603, C₄₄ = 184, C₅₅ = 278, C₆₆ = 189.", "A polycrystal, by Hill's mean: bulk modulus 342 GPa, shear modulus 202 GPa, Young's modulus 507 GPa, Poisson's ratio 0.25."]}, "run_times": {"this_calculation": ["Our DFT code, r²SCAN+D3 relaxation in a fixed cell for the elastic constants, 6 runs (8 atoms, 22×22×22 k-mesh): from 2.1 min (4 steps) to 5.1 min (5 steps) on 16 vCPUs, summing to 20 min."]}}